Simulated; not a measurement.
{"formula": "Ag4HgF12", "space_group": "Immm", "property": "band gap", "method": {"name": "HSE06, without phonons or spin–orbit coupling", "program": "dft", "known_error": "In our tests HSE06 left no gap in two magnets that are measured to have one of about 1 eV or more."}, "notes": ["The calculation keeps the crystal's symmetry, so it could miss a gap that needs orbitals or charges to order, or atoms to pair.", "The remaining notes are on the crystal's structure and ground state.", "Without a U, r²SCAN can turn an insulating oxide or halide with moments into a metal.", "r²SCAN can give a metal moments that are too large, or that the real one lacks, and can choose the wrong order."], "structure": {"cell": {"a": 7.974, "b": 8.148, "c": 8.493}, "sites": [["Ag", "8k", 0.25, 0.25, 0.25], ["Hg", "2a", 0, 0, 0], ["F", "8l", 0, 0.295, 0.285], ["F", "8m", 0.1897, 0, 0.2499], ["F", "8n", 0.1872, 0.2173, 0]], "relaxed_in": "r²SCAN", "starting_structure": "a calculated one from the Alexandria database"}, "values": {"band_gap_eV": 0.0, "sizes_of_the_largest_moments_within_atomic_spheres_μB": {"Ag": 0.73, "F": 0.15}}, "ground_state": {"method": "r²SCAN", "program": "dft", "energy_above_hull_meV_per_atom": 39, "band_gap_eV": 0.0, "band_gap_with_spin_orbit_eV": 0.0, "magnetic_order": "antiferromagnetic"}, "run_times": {"this_property": ["HSE06 single point with band energies (17 atoms, 4×4×4 k-mesh, bands at 2 k-points, spin-polarised): 2.4 min on 16 vCPUs (Intel Xeon).", "HSE06 single point with band energies (17 atoms, 4×4×4 k-mesh, bands at 2 k-points, spin-polarised): 2.0 min on 32 vCPUs (Intel Xeon).", "PBEsol+U single point, 2 runs (17 atoms, 2×2×2 k-mesh, spin-polarised): 10 s each on 4 vCPUs (Intel Xeon).", "PBEsol+U search for the lowest filling of the orbitals (17 atoms, 2×2×2 k-mesh, spin-polarised, light settings): 78 s on 4 vCPUs (Intel Xeon).", "Together these used 1.8 vCPU-hours."]}}